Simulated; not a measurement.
{"material": "amorphous Si₅₉Ge₃₀B₁₁ oxide", "family": "silicate glasses and oxynitrides", "design": {"base": "Si", "second": "B", "second_percent": 11, "third": "Ge", "third_percent": 30, "fourth": null, "fourth_percent": 0, "nitrogen": 0}, "nominal_atomic_percent": {"B": 3.74, "Ge": 10.19, "O": 66.04, "Si": 20.03}, "method": "One cell of this glass, which learned potentials quenched from the melt and DFT then relaxed. One cell's values scatter about the glass's. Springs kept the hot anions from pairing. So fast a quench leaves more disorder than a real glass has, and the composition may really crystallise or unmix. VASP then calculated the cells in r²SCAN+rVV10 at one k-point, without spin. A cell counts as relaxed if no force is over 0.15 eV/Å. A learned potential proposes how the ions follow a strain or a field, and directions in which it slides are pinned. That can leave one cell's modulus a fifth too high. The moduli are Voigt's averages, an upper bound. Neighbours are counted within 1.32 times the cation's usual distance to its three nearest anions, and their means are over the cations. The mean bond length averages each kind of bond's median. The formation energy is from the elements' crystals and molecules, whose runs had their own cutoff and k-meshes, with no correction. The electrons' responses are plain r²SCAN's. The spectrum is of independent electrons on a finer mesh, with the empty bands raised by HSE06's shift. Tauc's line is fitted where α is 30,000 to 200,000 per cm, and no gap is given where it ends well below the cells' lowest transitions. The index is at 633 nm, from ε∞ in a finite field, with that spectrum's dispersion.", "check_against_measurements": {"summary": "Against measurements on dense films and bulk glasses of oxides and oxynitrides, this method's mean error, and its root-mean-square error in a change, were: density 1% low and 5% (45 cases); Young's modulus 18% low and 21% (29 cases); index 1% high and 3% (34 cases); dielectric constant κ 3% low and 37% (76 cases); Tauc gap 13% low and 23% (31 cases, and 1 with no value). Over amorphous materials of all sorts, they were 1% high and 2% for 50 bond lengths, and 1% high and 13% for 53 coordination numbers. No formation energy or thermal conductivity was compared.", "properties": {"density": {"bar": "met", "least_change_taken_as_resolved": "12%"}, "Young's modulus": {"bar": "missed, with an error in a change of 21% (23% among films), against a bar of 11% and 64% for predicting no change", "least_change_taken_as_resolved": "26%"}, "refractive index": {"bar": "missed, with an error in a change of 4.1% among films, against a bar of 3.5% and 19% for predicting no change", "least_change_taken_as_resolved": "7%"}, "dielectric constant κ": {"bar": "missed, with an error in a change of 37% (45% among films), against a bar of 15% and 90% for predicting no change", "least_change_taken_as_resolved": "57%"}, "Tauc gap": {"bar": "missed, with an error in a change of 23%, against a bar of 9% and 39% for predicting no change", "least_change_taken_as_resolved": "26%"}, "mean bond length": {"bar": "missed, with an error in a change of 2.7% among films, against a bar of 2% and 22% for predicting no change", "least_change_taken_as_resolved": "4%"}, "mean coordination number": {"bar": "missed, with an error in a change of 13% (15% among films), against a bar of 10% and 69% for predicting no change", "least_change_taken_as_resolved": "17%"}}}, "atoms_in_the_cell": {"B": 2, "Ge": 11, "O": 65, "Si": 20}, "density_g_per_cm3": 2.559, "youngs_modulus_gpa": 47.516, "mean_coordination": 3.909, "mean_bond_length_angstrom": 1.649, "formation_energy_ev_per_atom": -2.523, "bulk_modulus_gpa": 30.046, "shear_modulus_gpa": 19.215, "failures": [], "structure_from_the_learned_potential": {"cubic_cell_side_angstrom": 11.659, "positions_angstrom": {"B": [[0.693, 2.171, 4.275], [3.406, 9.715, 7.759]], "Ge": [[7.099, 1.473, 6.262], [10.371, 10.176, 2.17], [9.516, 1.806, 4.441], [9.781, 7.068, 1.25], [1.998, 2.181, 0.455], [9.994, 9.711, 9.059], [8.701, 4.048, 6.312], [3.134, 2.572, 3.22], [9.94, 5.517, 10.088], [5.323, 5.088, 0.176], [3.493, 7.047, 10.368]], "O": [[9.923, 3.653, 7.48], [5.964, 7.644, 2.926], [6.53, 0.12, 2.644], [0.572, 7.821, 3.701], [4.511, 8.688, 4.983], [8.474, 5.755, 6.213], [10.317, 6.661, 11.314], [10.552, 6.154, 2.528], [11.223, 1.417, 4.416], [4.577, 9.039, 7.983], [2.977, 2.263, 10.684], [11.247, 11.24, 1.085], [9.459, 10.476, 10.535], [11.314, 10.199, 3.64], [4.456, 1.571, 2.75], [9.136, 9.649, 7.679], [11.327, 5.799, 5.084], [0.709, 3.535, 4.399], [4.61, 8.402, 10.519], [3.87, 3.747, 4.251], [9.565, 7.564, 4.527], [2.541, 3.254, 1.724], [1.904, 7.741, 10.419], [5.236, 3.376, 11.539], [10.441, 8.66, 1.344], [8.836, 1.504, 2.863], [2.259, 5.579, 5.152], [6.953, 7.712, 5.337], [4.842, 6.149, 4.735], [4.492, 11.152, 4.306], [6.764, 7.952, 9.097], [10.178, 1.314, 10.572], [3.302, 10.428, 6.606], [7.281, 3.14, 6.797], [3.652, 6.182, 8.848], [6.058, 1.51, 4.873], [8.185, 0.486, 0.541], [3.765, 5.898, 0.008], [9.871, 3.907, 10.781], [8.737, 10.536, 2.538], [6.033, 5.276, 1.739], [5.275, 1.293, 9.842], [8.523, 5.988, 9.208], [0.811, 4.255, 6.924], [1.562, 9.684, 1.917], [1.418, 10.305, 11.008], [9.267, 3.505, 4.745], [4.118, 4.632, 6.719], [8.037, 7.016, 1.309], [7.844, 0.747, 9.626], [2.358, 9.7, 8.638], [11.548, 9.0, 9.307], [4.479, 3.665, 9.052], [6.121, 5.562, 8.155], [7.734, 5.874, 3.668], [0.087, 2.928, 9.147], [8.676, 0.895, 5.696], [6.335, 0.523, 7.501], [2.042, 0.535, 1.042], [6.064, 10.474, 9.567], [2.197, 9.776, 4.432], [1.875, 1.559, 3.949], [11.214, 5.494, 8.894], [6.406, 5.887, 10.735], [0.384, 2.704, 0.105]], "Si": [[6.368, 0.345, 9.12], [1.035, 9.357, 3.437], [10.937, 6.875, 3.949], [5.401, 0.653, 3.67], [4.499, 2.633, 10.282], [6.943, 6.456, 2.374], [10.965, 2.709, 10.565], [3.788, 5.042, 5.201], [4.592, 5.018, 8.193], [8.912, 0.347, 10.763], [1.164, 10.851, 0.844], [8.044, 0.287, 2.14], [5.549, 7.585, 4.51], [0.875, 4.792, 5.397], [8.212, 6.754, 4.967], [11.362, 4.089, 8.076], [6.963, 6.353, 9.293], [3.644, 10.036, 5.074], [1.412, 9.186, 9.85], [5.529, 8.978, 9.295]]}}, "structure_relaxed_by_dft": {"cubic_cell_side_angstrom": 11.628, "positions_angstrom": {"B": [[0.692, 2.156, 4.254], [3.395, 9.678, 7.753]], "Ge": [[7.07, 1.474, 6.242], [10.339, 10.157, 2.178], [9.488, 1.81, 4.423], [9.759, 7.051, 1.242], [1.991, 2.189, 0.448], [9.945, 9.659, 9.022], [8.675, 4.054, 6.303], [3.125, 2.574, 3.205], [9.926, 5.499, 10.048], [5.319, 5.05, 0.184], [3.481, 7.016, 10.358]], "O": [[9.899, 3.642, 7.465], [5.947, 7.635, 2.916], [6.505, 0.12, 2.636], [0.576, 7.798, 3.685], [4.499, 8.683, 4.969], [8.464, 5.767, 6.215], [10.303, 6.648, 11.274], [10.518, 6.13, 2.523], [11.189, 1.407, 4.405], [4.563, 8.994, 7.977], [2.965, 2.272, 10.644], [11.208, 11.234, 1.094], [9.418, 10.423, 10.509], [11.276, 10.174, 3.653], [4.446, 1.581, 2.712], [9.075, 9.584, 7.645], [11.287, 5.778, 5.072], [0.717, 3.524, 4.366], [4.604, 8.366, 10.518], [3.87, 3.742, 4.236], [9.549, 7.57, 4.516], [2.525, 3.27, 1.717], [1.886, 7.704, 10.412], [5.236, 3.334, 11.531], [10.414, 8.646, 1.338], [8.815, 1.508, 2.842], [2.253, 5.577, 5.123], [6.94, 7.723, 5.33], [4.844, 6.141, 4.738], [4.466, 11.152, 4.303], [6.759, 7.927, 9.091], [10.162, 1.289, 10.534], [3.303, 10.411, 6.608], [7.253, 3.141, 6.79], [3.649, 6.176, 8.824], [6.033, 1.536, 4.85], [8.156, 0.478, 0.531], [3.754, 5.853, 0.02], [9.837, 3.888, 10.738], [8.703, 10.507, 2.547], [6.029, 5.252, 1.746], [5.26, 1.281, 9.809], [8.513, 5.959, 9.159], [0.823, 4.221, 6.89], [1.551, 9.671, 1.918], [1.391, 10.279, 10.975], [9.236, 3.512, 4.729], [4.089, 4.609, 6.703], [8.014, 7.0, 1.297], [7.832, 0.741, 9.582], [2.349, 9.655, 8.63], [11.505, 8.948, 9.271], [4.499, 3.671, 9.046], [6.113, 5.56, 8.101], [7.718, 5.874, 3.676], [0.098, 2.908, 9.121], [8.647, 0.894, 5.68], [6.309, 0.505, 7.47], [2.044, 0.543, 1.033], [6.044, 10.442, 9.555], [2.188, 9.758, 4.435], [1.877, 1.542, 3.929], [11.212, 5.48, 8.862], [6.391, 5.837, 10.691], [0.374, 2.709, 0.112]], "Si": [[6.352, 0.334, 9.09], [1.032, 9.338, 3.437], [10.91, 6.859, 3.938], [5.38, 0.67, 3.651], [4.497, 2.621, 10.259], [6.929, 6.443, 2.373], [10.934, 2.691, 10.533], [3.782, 5.035, 5.186], [4.585, 5.01, 8.166], [8.89, 0.332, 10.728], [1.154, 10.833, 0.84], [8.015, 0.288, 2.13], [5.538, 7.581, 4.503], [0.875, 4.776, 5.369], [8.199, 6.763, 4.969], [11.348, 4.069, 8.049], [6.953, 6.325, 9.256], [3.632, 10.028, 5.072], [1.391, 9.145, 9.831], [5.518, 8.942, 9.287]]}}, "run_times": ["melt and quench on the learned potential PET-MAD-S 1.6 (with VASP's single points, to correct its pressure), 6 runs (98 to 100 atoms): 6,222 to 13,178 s each on 4 vCPUs (AMD EPYC).", "r²SCAN+rVV10 relaxation in VASP, 6 runs (98 to 100 atoms): 395 to 1,220 s each on 16 vCPUs (AMD EPYC, Intel Xeon).", "r²SCAN response to a field in VASP, 4 runs (100 atoms): 1,898 to 2,149 s each on 16 vCPUs (AMD EPYC).", "r²SCAN response to a field in VASP (again, by damped steps, as the Born charges had missed their sum rule), 3 runs (100 atoms): 2,402 to 3,167 s each on 16 vCPUs (AMD EPYC).", "r²SCAN+rVV10 force constants in VASP, 4 runs (100 atoms): 999 to 1,543 s each on 16 vCPUs (AMD EPYC).", "r²SCAN+rVV10 elastic constants in VASP, 6 runs (98 to 100 atoms): 1,985 to 2,795 s each on 16 vCPUs (AMD EPYC).", "HSE06 levels in VASP, 4 runs (100 atoms): 169 to 328 s each on 16 vCPUs (AMD EPYC, Intel Xeon).", "r²SCAN optical spectrum in VASP, 4 runs (100 atoms): 737 to 1,221 s each on 16 vCPUs (AMD EPYC)."]}